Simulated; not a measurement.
{"formula": "BaPt2Sn2", "space_group": "P2_1/m", "property": "relaxed structure and formation energy", "method": {"name": "r²SCAN", "program": "our DFT code", "known_error": "On alloys and other crystals with few anions or none in our tests, it missed measured formation enthalpies by 0.05 eV per atom and volumes by 1.5% on average. Its competing phases and elements may have used any of our builds. Put on one zero, their energies agreed within 0.13 meV per atom in nine of ten, but about one magnetic run in fifty ended in another state."}, "notes": ["A learned potential took the relaxation's first steps, and DFT finished it. No distortion of lower symmetry was looked for, except any that an order of spins or orbitals brings, so the crystal may be unstable against one.", "The values with spin–orbit coupling rest on a further run, with no atom moved. All the others leave it out. In our tests on six compounds, our DFT code and VASP differed by 0.01 eV per atom on average in the coupling's effect on the formation energy.", "The hull is built from a list of measured and predicted phases of these elements, in the same method. Most of those were relaxed by a learned potential and then loosely by DFT, which in a few left the potential's cell as it was.", "In our tests the cohesive energies of 22 transition metals missed by 0.4 eV per atom on average, and a compound carries its elements' errors in proportion.", "The states at the Fermi level are averaged over about 0.1 eV.", "A label such as Pt1 counts that element's sites, in the structure's order.", "The formation energy is relative to bcc Ba, fcc Pt and grey Sn.", "Our list of phases has no other structure of this formula, so none was compared.", "r²SCAN puts grey tin, the reference for Sn, about 0.1 eV per atom too far below white tin, the metal (against the real difference in Mehl et al., arXiv:2010.07168). So a metal's formation energy can be about 0.1 eV too high for each Sn atom, as our fit to measured intermetallics also finds, with a wide scatter. That changes its energy above the hull only where elemental Sn is a competing phase."], "structure": {"cell": {"a": 4.856, "b": 4.75, "c": 10.528, "beta": 92.37}, "sites": [["Ba", "2e", 0.2362, 0.25, 0.2469], ["Pt", "2e", 0.266, 0.25, 0.6259], ["Pt", "2e", 0.8168, 0.25, 0.0048], ["Sn", "2e", 0.3024, 0.25, 0.8866], ["Sn", "2e", 0.7549, 0.25, 0.5009]], "relaxed_in": "r²SCAN", "before_relaxation": {"source": "a calculated one from the Open Quantum Materials Database", "space_group": "P2_1/m", "cell": {"a": 4.87, "b": 4.759, "c": 10.681, "beta": 92.24}, "sites": [["Ba", "2e", 0.2343, 0.25, 0.2474], ["Pt", "2e", 0.2648, 0.25, 0.6277], ["Pt", "2e", 0.8125, 0.25, 0.0025], ["Sn", "2e", 0.3002, 0.25, 0.8849], ["Sn", "2e", 0.7532, 0.25, 0.501]]}}, "values": {"formation_energy_eV_per_atom": -0.87, "energy_above_hull_meV_per_atom": 0, "cohesive_energy_eV_per_atom": 4.85, "band_gap_eV": 0.0, "states_at_fermi_level_per_eV_per_atom": 0.43, "unenhanced_sommerfeld_coefficient_mJ_per_K2_per_mol_of_atoms": 1.0, "density_g_per_cm3": 10.47, "volume_Å3_per_atom": 24.26, "magnetic_order": "none", "formation_energy_with_spin_orbit_eV_per_atom": -0.839, "band_gap_with_spin_orbit_eV": 0.0, "states_at_fermi_level_with_spin_orbit_per_eV_per_atom": 0.43, "dimensions_of_bonding": 3, "is_polar": false, "nearest_neighbours_Å": {"Pt–Sn": 2.71, "Ba–Pt": 3.2}, "neighbours": {"Ba": "9 Pt at 3.20 to 3.99 Å and 9 Sn at 3.56 to 3.82 Å", "Pt1": "5 Sn (2 at 2.72, 1 at 2.74 and 2 at 2.76 Å) and 4 Ba (2 at 3.61 and 2 at 3.69 Å)", "Pt2": "4 Sn (3 at 2.71 and 1 at 2.74 Å), 2 Pt at 2.97 Å and 4 Ba (1 at 3.20, 2 at 3.56 and 1 at 3.88 Å)", "Sn1": "5 Pt (3 at 2.71 and 2 at 2.74 Å) and 5 Ba (2 at 3.59, 2 at 3.76 and 1 at 3.82 Å)", "Sn2": "4 Pt (2 at 2.72 and 2 at 2.76 Å), 4 Sn (2 at 3.36 and 2 at 3.43 Å) and 4 Ba (2 at 3.56, 1 at 3.60 and 1 at 3.62 Å)"}, "lowest_mixture_of_other_formulas": [{"formula": "BaPtSn", "space_group": "P2_13", "share_of_atoms": 0.6, "formation_energy_eV_per_atom": -0.963, "structure_is_by_analogy": true}, {"formula": "PtSn", "space_group": "P6_3/mmc", "share_of_atoms": 0.4, "formation_energy_eV_per_atom": -0.607, "structure_is_from": "the Materials Project"}], "energy_above_that_mixture_meV_per_atom": -49}, "notes_on_the_results": {"notes": ["The relaxed crystal is itself among the listed phases, one from OQMD.", "No lower state came from starting with parallel spins."]}, "run_times": {"relaxation_and_ground_state": ["The learned potential PET-MAD, first guess at the structure, which DFT may not use (10 atoms): 10 s on 4 vCPUs (Intel Xeon).", "Our DFT code, r²SCAN single point, 2 runs (10 atoms): 17 s (144 k-points, light settings) and 20 s (40 k-points, spin-polarised) on 4 vCPUs (AMD EPYC).", "Our DFT code, r²SCAN single point, 3 runs (10 atoms): from 9 s (144 k-points, spin-polarised, light settings) to 12 s (360 k-points) on 16 vCPUs (AMD EPYC), summing to 33 s.", "Our DFT code, r²SCAN relaxation, 2 runs (10 atoms): 14 s (168 k-points, 5 steps) and 20 s (360 k-points, 4 steps) on 16 vCPUs (AMD EPYC).", "Our DFT code, r²SCAN single point with band energies (10 atoms, 196 k-points, bands at 282 k-points): 18 s on 16 vCPUs (AMD EPYC).", "Our DFT code, r²SCAN single point with density of states (10 atoms, 72 k-points, 576-point k-mesh for the density of states): 13 s on 16 vCPUs (AMD EPYC).", "Our DFT code, r²SCAN+SOC single point with density of states (10 atoms, 72 k-points, 576-point k-mesh for the density of states): 42 s on 16 vCPUs (AMD EPYC).", "Together these used 40 vCPU-minutes."]}}